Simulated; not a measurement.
{"formula": "GeIBr", "space_group": "P3m1", "property": "spin–orbit splittings at the band edges", "method": {"name": "r²SCAN with spin–orbit coupling", "program": "dft", "known_error": "In our tests on 11 semiconductors with no atom heavier than tellurium, r²SCAN's split-off energies were typically 5% under the measured ones (in Carrier and Wei, arXiv:cond-mat/0403409), while its gaps are usually too narrow, and its spin splittings have had only one test against measurement (Sakano et al., arXiv:1205.3005)."}, "notes": ["The bands, and so the gap, were made self-consistent with spin–orbit coupling, with no atom moved.", "Coordinates of k are in the reciprocal axes of the conventional cell.", "The remaining notes are on the crystal's structure and ground state.", "The gap of a halide in r²SCAN+rVV10 is typically 25 to 35% too narrow, by our tests.", "With spin–orbit coupling a gap in r²SCAN+rVV10 is usually too narrow, so it needn't be nearer the real one than the gap without."], "values": {"r²SCAN_gap_without_the_coupling_eV": 2.4, "r²SCAN_gap_with_the_coupling_eV": 2.25, "valence_top_at": "near k = (0.04, 0.04, 0.5)", "conduction_bottom_at": "near k = (0.01, 0.01, 0.5)", "valence_spin_splitting_meV": 100, "conduction_spin_splitting_meV": 21, "conduction_spin_splitting_coefficient_α_eV_Å": 0.51}, "structure": {"cell": {"a": 4.116, "c": 6.577}, "sites": [["Ge", "1a", 0, 0, 0], ["I", "1b", "1/3", "2/3", 0.2723], ["Br", "1c", "2/3", "1/3", 0.7639]], "relaxed_in": "r²SCAN+rVV10", "starting_structure": "a calculated one from the Open Quantum Materials Database"}, "ground_state": {"method": "r²SCAN+rVV10", "program": "dft", "energy_above_hull_meV_per_atom": 10, "magnetic_order": "none"}, "notes_on_the_results": {"notes": ["Without the coupling, neither edge is a threefold level that lies clear of the other bands, so no split-off energy is given.", "Spins at the valence edge: the band's two branches lie 101 meV apart. The edge lies 0.127 Å⁻¹ from A, where time reversal makes them meet, and 52 meV higher than the band there. The mean of the two branches is higher at the edge too, and without the coupling the edge already lies 0.16 Å⁻¹ from A. So it has been moved by something besides the splitting, and no linear coefficient describes it. Close to A the band's branches part by 2αk, with α of 0.57 eV Å across [0 0 1] and next to nothing along it, which doesn't count as the edge's.", "Spins at the conduction edge: the band's two branches lie 21 meV apart. The edge lies 0.021 Å⁻¹ from A, where time reversal makes them meet, and 3.7 meV lower than the band there. Near A they part by 2αk, with a linear coefficient α of 0.51 eV Å across [0 0 1] and next to nothing along it. The spins circle round the point at right angles to k, in Rashba's pattern. Their component along any one axis makes up at most 50% of their squared length, with each direction of k weighted by its splitting squared. Rashba's pattern makes up 100% of the spins' squared length, with the same weights."]}, "run_times": {"this_property": ["r²SCAN single point, 2 runs (3 atoms): 4 s (144 k-points) and 6 s (450 k-points) on 4 vCPUs (AMD EPYC).", "r²SCAN single point with band energies, 4 runs (3 atoms, 144 k-points): from 5 s (bands at 15 k-points) to 13 s (bands at 104 k-points) on 4 vCPUs, summing to 30 s.", "r²SCAN+SOC single point with band energies (3 atoms, 144 k-points, with a search for the band edges over many further k-points): 10 s on 4 vCPUs (AMD EPYC).", "Together these used 3.3 vCPU-minutes."]}}